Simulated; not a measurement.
{"formula": "Rb2SbF5", "space_group": "Cmcm", "property": "refractive index and optical absorption", "method": {"name": "r²SCAN by independent particles, moved to HSE06's gap, without excitons, local fields, phonons or spin–orbit coupling", "program": "dft", "known_error": "In our tests on 54 crystals with direct gaps over 1.2 eV, it missed the refractive index measured below the gap by 3% on average, while Abbe numbers were about a quarter too high, and absorption near the edge was often only half the measured."}, "notes": ["If p, d or f levels of Sb form a band edge, spin–orbit coupling mixes them, which can shrink the spread between polarisations.", "The onsets rest on HSE06's gap, which is too narrow in such halides, and leave out excitons, which lower a real edge and so take back part of that error. In our tests on five, that gap lay from 1.5 eV under the measured edge of absorption to 0.3 above it.", "Coordinates of k are in the reciprocal axes of the conventional cell.", "The remaining notes are on the crystal's structure and ground state.", "The gap of a halide in r²SCAN is typically 25 to 35% too narrow, by our tests."], "structure": {"cell": {"a": 6.403, "b": 13.658, "c": 6.821}, "sites": [["Rb", "4c", 0, 0.0572, 0.25], ["Rb", "4c", 0, 0.7415, 0.25], ["Sb", "4c", 0, 0.411, 0.25], ["F", "4c", 0, 0.2673, 0.25], ["F", "16h", 0.2317, 0.3829, 0.0417]], "relaxed_in": "r²SCAN", "starting_structure": "a calculated one from the Materials Cloud three-dimensional crystals database, as copied in the data set Massive Atomic Diversity"}, "values": {"refractive_index_at_long_wavelengths": 1.56, "electronic_permittivity": 2.42, "refractive_index_at_589_nm": 1.57, "refractive_index_at_589_nm_by_polarisation": {"along a": 1.6, "along b": 1.54, "along c": 1.59}, "birefringence_at_long_wavelengths": 0.056, "birefringence_at_589_nm": 0.06, "abbe_number": 45, "onset_of_direct_absorption_at_1_per_μm_eV": 6.24, "onset_above_band_gap_eV": 0.12, "onset_of_direct_absorption_at_10_per_μm_eV": 6.33, "direct_absorption_at_589_nm_per_μm": 0, "efficiency_of_an_ideal_solar_cell_0.5_μm_thick_by_direct_absorption_percent": 0.0}, "ground_state": {"method": "r²SCAN", "program": "dft", "energy_above_hull_meV_per_atom": 0, "magnetic_order": "none"}, "notes_on_the_results": {"notes": ["Every transition is moved up by 0.79 eV, which makes the least direct gap 6.24 eV, as in HSE06. The band gap in HSE06 is 6.12 eV, and without phonons nothing is absorbed between the two.", "The transition across r²SCAN's least direct gap, at a point near k = (0, 1, 0.19), is allowed: its Kane energy 2|p|²/m is 1.16 eV, as a mean over polarisations (0.00 along a, 0.00 along b and 3.5 along c).", "Some polarisation reaches 1 per μm at 6.24 eV, and at 6.46 eV all of them do, a spread of 0.22 eV. By axis, it is first reached at 6.46 eV along a, 6.28 eV along b and 6.24 eV along c.", "Up to 13 eV, the mean ε₂, smoothed, has 5 peaks, of which the lowest in energy and the most prominent are 2.5 at 6.5 eV, 3.2 at 7.6 eV, 1.8 at 9.6 eV and 1.7 at 11.4 eV."]}, "run_times": {"this_property": ["HSE06 single point with band energies (16 atoms, 3×3×3 k-mesh, bands at 8 k-points): 21 s on 16 vCPUs (AMD EPYC).", "r²SCAN single point with independent-particle optics, 2 runs (16 atoms, 48 k-points): 19 s (1 k-point for the optics, 36 empty bands) and 4.6 min (59 empty bands) on 4 vCPUs (AMD EPYC).", "Together these used 25 vCPU-minutes."]}}